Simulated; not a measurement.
{"material": "amorphous Sn₆₉In₂₄Al₇ oxide", "nominal_atomic_percent": {"Al": 2.46, "In": 8.44, "O": 64.85, "Sn": 24.25}, "how_its_cells_were_made": "The learned potential PET-MAD-S 1.6 cooled 6 melts of about 100 atoms (starting temperature 3500 to 4100 K) at 78 to 240 K/ps, with its pressure corrected to DFT's, to 45% of their starting temperature, and then to 300 K in a few ps. VASP, in r²SCAN+rVV10 without spin, then relaxed each glass's atoms and volume at 0 K. Springs kept the hot anions from pairing. So fast a quench leaves more disorder than a real glass has, and the composition may really crystallise or unmix.", "cell": "Number 1 of 6. One cell's values scatter about the glass's.", "atoms_in_the_cell": {"Al": 2, "In": 8, "O": 63, "Sn": 24}, "structure": {"method": "A learned potential's quench, last relaxed in r²SCAN+rVV10 by our DFT code.", "cubic_cell_side_angstrom": 10.815, "positions_angstrom": {"Al": [[4.57, 5.02, 8.12], [9.96, 9.87, 4.45]], "In": [[7.51, 10.16, 2.99], [3.12, 1.82, 7.82], [0.55, 9.36, 1.92], [8.8, 6.57, 4.08], [2.59, 8.78, 9.98], [5.75, 8.32, 0.04], [8.77, 2.15, 1.29], [10.55, 4.26, 6.56]], "O": [[10.62, 8.24, 3.63], [2.35, 0.02, 10.2], [8.87, 4.04, 0.09], [4.63, 4.14, 3.78], [4.71, 4.55, 6.39], [9.59, 2.94, 2.95], [10.6, 5.5, 4.67], [8.0, 8.47, 4.22], [1.65, 3.22, 3.84], [9.62, 5.85, 2.29], [10.76, 6.25, 7.3], [2.79, 10.49, 7.4], [1.69, 0.36, 2.24], [7.25, 6.45, 5.81], [3.99, 1.23, 3.08], [1.68, 5.82, 2.71], [7.12, 5.16, 3.48], [6.56, 2.6, 4.88], [7.38, 9.01, 1.24], [1.35, 2.36, 8.89], [1.68, 7.8, 0.69], [5.15, 1.25, 0.04], [1.84, 4.28, 6.82], [8.27, 0.73, 10.6], [10.0, 9.07, 6.11], [9.1, 8.81, 8.71], [0.87, 4.23, 1.0], [0.84, 5.69, 9.79], [3.93, 5.09, 0.54], [4.45, 8.31, 6.15], [9.67, 7.68, 0.19], [4.21, 9.74, 1.15], [10.64, 0.1, 7.93], [10.58, 1.99, 0.15], [6.12, 5.42, 8.73], [8.66, 6.09, 9.32], [6.74, 9.33, 6.8], [6.64, 2.93, 9.61], [0.82, 10.73, 4.96], [5.17, 7.01, 3.78], [2.37, 8.7, 3.31], [6.81, 9.71, 9.54], [3.39, 6.26, 8.42], [7.76, 3.91, 6.69], [3.02, 2.6, 0.72], [4.02, 3.46, 8.8], [10.63, 10.0, 0.03], [5.89, 3.67, 1.51], [5.62, 9.68, 3.88], [4.45, 8.64, 9.24], [5.07, 0.75, 8.04], [9.7, 3.66, 8.42], [8.53, 0.13, 5.2], [7.11, 1.3, 2.41], [4.44, 7.27, 1.38], [1.17, 8.31, 8.51], [1.68, 8.05, 5.98], [6.73, 6.37, 0.78], [9.63, 10.42, 2.77], [3.1, 2.02, 5.66], [2.72, 6.01, 5.17], [10.11, 2.52, 5.67], [7.89, 1.03, 7.69]], "Sn": [[3.06, 4.04, 5.16], [6.4, 4.68, 5.32], [5.46, 5.62, 2.2], [4.77, 9.65, 7.54], [10.33, 7.19, 9.04], [0.12, 3.72, 10.01], [8.26, 2.02, 5.89], [0.52, 0.69, 9.71], [2.06, 1.23, 4.04], [8.66, 9.53, 10.6], [2.09, 5.83, 0.72], [6.22, 8.11, 5.22], [5.62, 2.4, 3.09], [4.25, 8.63, 2.85], [1.98, 6.4, 7.12], [4.7, 3.27, 10.68], [6.59, 0.93, 9.43], [1.39, 7.16, 4.18], [3.38, 0.73, 1.06], [0.13, 4.33, 2.91], [8.63, 5.98, 0.59], [7.78, 4.35, 8.75], [1.03, 9.72, 6.82], [8.59, 10.0, 7.17]]}}, "density": {"method": "The volume that VASP's r²SCAN+rVV10 gave after the learned potential's quench.", "known_error": "It was 4% from the measured density (root mean square) in 45 oxide glasses and dense films.", "g_per_cm3": 6.34}, "thermal_conductivity": {"method": "Calculated by the harmonic theory of Allen and Feldman, in r²SCAN+rVV10 without spin, by our plane-wave PAW DFT code. That relaxed the cell's atoms again at its volume, to 0.003 eV/Å, and found its force constants by perturbation theory, at 500 eV and Γ. They were interpolated to 4×4×4 wavevectors, with the long-ranged forces of the Born charges. A mode's diffusivity sums its couplings to the others by the heat flux, and we gave that sum's delta function a Gaussian's standard deviation of 1.1 meV, which is four spacings of the lower half of the modes. The modes have Bose–Einstein statistics, and the structure is frozen at every temperature. Anharmonicity, the long free paths of sound waves, any electrons' heat and a film's interfaces are left out.", "known_error": "It usually reads low, and it failed its check on films. For about 55 bulk oxide glasses at room temperature, it gave a median 0.8 of the measured value, and 0.65 to 1.1 for eight in ten. About a quarter of those were measured as diffusivities, which we multiplied by our own heat capacities. For 19 oxide and nitride films the median was 0.8 too, but that range was 0.5 to 1.6, and it predicted the changes between one laboratory's films no better than assuming none. In–Zn and In–Ga–Zn oxides read 0.45 to 0.75, and no oxide of Hf or Zr could be checked. Other temperatures are nearly unchecked, and the cold values can be much lower still, as Si₃N₄'s was at 100 K.", "at_300_k_w_per_m_k": 0.748, "along_x_y_and_z_at_300_k_w_per_m_k": [0.724, 0.773, 0.747], "by_temperature_w_per_m_k": {"100 K": 0.412, "150 K": 0.543, "200 K": 0.636, "250 K": 0.701, "300 K": 0.748, "400 K": 0.806, "500 K": 0.838, "600 K": 0.857}}, "dielectric_response": {"method": "Perturbation theory in r²SCAN+rVV10 by our DFT code, on a shifted 2×2×2 mesh, with the ions' part from the harmonic modes at Γ. One soft mode can dominate that part in a cell.", "known_error": "These weren't themselves checked against measurements. In 356 oxide cells both constants were a median 2% above those of a method in VASP, whose static constant erred by about 25% against measured oxides. That one was 1.6 to 1.8 times too high for five of nine films with much La or Zr, and only 0.4 to 0.6 of the four highest measured constants, those of Nb₂O₅, SrTa₂O₆, LaLuO₃ and a bismuth borate.", "electronic_dielectric_constant": 4.18, "static_dielectric_constant": 13.2, "mean_born_charges_e": {"Al": 2.97, "In": 3.37, "O": -2.05, "Sn": 4.0}}, "notes_on_the_results": {"remarks": ["1 of the 6 melts showed Bragg peaks at first, and ended amorphous only when cooled again, faster."]}, "run_times": ["r²SCAN+rVV10 relaxation, perturbation theory with a field and Allen–Feldman sums in our DFT code (97 atoms): 620 s on 16 vCPUs (AMD EPYC)."]}